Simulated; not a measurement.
{"series": "Tl on Ga in β-Ga₂O₃", "what_changes": "the dopant's concentration, and with it the shape of its ordered array", "about": "These values are gathered from the members' own records, and the series may have further members that aren't given here. A pair of members is compared in the methods that have both. The methods disagree on it if two put it in opposite orders, each by more than any stated margin, and it's otherwise too close to tell if one is within that margin. Signs are counted likewise. A percentage is null where the mean size is within the margin. Agreement between methods doesn't show that they're right.", "quantities": [{"quantity": "free electrons for each dopant, with holes negative", "methods_and_checks": ["Plane-wave PAW calculations in VASP 6.6.1 (our patched build) of ordered supercells with the undoped lattice, on r²SCAN's structures (with rVV10 in a layered host), with no spin–orbit coupling. Our own script unfolds their bands onto the host's."], "members": [{"member": "1.67% of the Ga sites (6.3×10²⁰ cm⁻³)", "note": "It takes the site Ga 4i, beside 6 O. Another site or form lies close, and the other methods might prefer it.", "r²SCAN": 0.0, "TASK": 0.0, "LAK": 0.0}, {"member": "4.17% of the Ga sites (1.6×10²¹ cm⁻³)", "note": "It takes the site Ga 4i, beside 6 O. In HSE06 other states lie between the host's edges, so the cell's own gap is narrower.", "HSE06": 0.0, "r²SCAN": 0.0, "TASK": 0.0, "LAK": 0.0}, {"member": "8.33% of the Ga sites (3.2×10²¹ cm⁻³)", "note": "It takes the site Ga 4i, beside 6 O.", "HSE06": 0.0, "r²SCAN": 0.0, "TASK": 0.0, "LAK": 0.0}], "agreement": {"margin": 0.15, "all methods": {"on_each_member's_sign": {"agree": 0, "disagree": 0, "too_close_to_tell": 3}, "on_each_pair's_order": {"agree": 0, "disagree": 0, "too_close_to_tell": 3}}, "TASK against r²SCAN": {"on_each_member's_sign": {"agree": 0, "disagree": 0, "too_close_to_tell": 3}, "on_each_pair's_order": {"agree": 0, "disagree": 0, "too_close_to_tell": 3}, "mean_difference": 0.0, "mean_absolute_difference_as_percent_of_the_mean_size": null, "mean_absolute_difference_in_changes_between_members_as_percent_of_their_mean_size": null}, "LAK against r²SCAN": {"on_each_member's_sign": {"agree": 0, "disagree": 0, "too_close_to_tell": 3}, "on_each_pair's_order": {"agree": 0, "disagree": 0, "too_close_to_tell": 3}, "mean_difference": 0.0, "mean_absolute_difference_as_percent_of_the_mean_size": null, "mean_absolute_difference_in_changes_between_members_as_percent_of_their_mean_size": null}, "HSE06 against r²SCAN": {"on_each_member's_sign": {"agree": 0, "disagree": 0, "too_close_to_tell": 2}, "on_each_pair's_order": {"agree": 0, "disagree": 0, "too_close_to_tell": 1}, "mean_difference": 0.0, "mean_absolute_difference_as_percent_of_the_mean_size": null, "mean_absolute_difference_in_changes_between_members_as_percent_of_their_mean_size": null}}}, {"quantity": "the gap between the cell's own filled and empty bands, at the undoped lattice, in eV", "methods_and_checks": ["Plane-wave PAW calculations in VASP 6.6.1 (our patched build) of ordered supercells with the undoped lattice, on r²SCAN's structures (with rVV10 in a layered host), with no spin–orbit coupling. Our own script unfolds their bands onto the host's. It's over the k-points that were run, and counts the dopant's own bands. It's negative where they overlap, and isn't given where the carriers are clearly free or a band is partly filled. "], "members": [{"member": "1.67% of the Ga sites (6.3×10²⁰ cm⁻³)", "note": "It takes the site Ga 4i, beside 6 O. Another site or form lies close, and the other methods might prefer it.", "r²SCAN": 2.883, "TASK": 3.895, "LAK": 3.157}, {"member": "4.17% of the Ga sites (1.6×10²¹ cm⁻³)", "note": "It takes the site Ga 4i, beside 6 O. In HSE06 other states lie between the host's edges, so the cell's own gap is narrower.", "HSE06": 3.936, "r²SCAN": 2.8, "TASK": 3.758, "LAK": 3.07}, {"member": "8.33% of the Ga sites (3.2×10²¹ cm⁻³)", "note": "It takes the site Ga 4i, beside 6 O.", "HSE06": 3.791, "r²SCAN": 2.678, "TASK": 3.556, "LAK": 2.947}], "agreement": {"margin": 0.01, "all methods": {"on_each_member's_sign": {"agree": 3, "disagree": 0}, "on_each_pair's_order": {"agree": 3, "disagree": 0}}, "TASK against r²SCAN": {"on_each_member's_sign": {"agree": 3, "disagree": 0}, "on_each_pair's_order": {"agree": 3, "disagree": 0}, "mean_difference": 0.949, "mean_absolute_difference_as_percent_of_the_mean_size": 34.1, "mean_absolute_difference_in_changes_between_members_as_percent_of_their_mean_size": 65.4}, "LAK against r²SCAN": {"on_each_member's_sign": {"agree": 3, "disagree": 0}, "on_each_pair's_order": {"agree": 3, "disagree": 0}, "mean_difference": 0.271, "mean_absolute_difference_as_percent_of_the_mean_size": 9.7, "mean_absolute_difference_in_changes_between_members_as_percent_of_their_mean_size": 2.4}, "HSE06 against r²SCAN": {"on_each_member's_sign": {"agree": 2, "disagree": 0}, "on_each_pair's_order": {"agree": 1, "disagree": 0}, "mean_difference": 1.12, "mean_absolute_difference_as_percent_of_the_mean_size": 41.1, "mean_absolute_difference_in_changes_between_members_as_percent_of_their_mean_size": 18.9}}}, {"quantity": "the change in the gap between the host's band edges, at the undoped lattice, in eV", "methods_and_checks": ["Plane-wave PAW calculations in VASP 6.6.1 (our patched build) of ordered supercells with the undoped lattice, on r²SCAN's structures (with rVV10 in a layered host), with no spin–orbit coupling. Our own script unfolds their bands onto the host's. None of these functionals has the carriers' dynamical screening, which narrows a real doped crystal's gap, and only the hybrid has part of their exchange. The gap's narrowing by carriers missed our check: for Si in β-Ga₂O₃ and Zn in GaAs, HSE06 gave only about 12% of that inferred from measurements, and the meta-GGAs about 5%. For 11 isovalent dopants in tetrahedral hosts and In₂O₃, HSE06's change of gap, with the lattice free, always had the measured sign, and a median error of 0.02 eV, or 18% (15 to 34% in the meta-GGAs). It missed our check on the differences between one host's dopants. The array's shape matters. For 147 dopants in two shapes of cell, scaled to one concentration, r²SCAN's change of gap differed by a median of 0.012 eV (28% of it), and for one in ten by over 0.04 eV, or more than its own size. The edges are the host's own, at a point 0.70 Å⁻¹ from Γ and at Γ, and each is the mean of any states that the dopant splits, at one k-point of the cell. Its own states, a split-off one or another valley may lie further into the gap."], "members": [{"member": "1.67% of the Ga sites (6.3×10²⁰ cm⁻³)", "note": "It takes the site Ga 4i, beside 6 O. Another site or form lies close, and the other methods might prefer it.", "r²SCAN": -0.065, "TASK": -0.143, "LAK": -0.071}, {"member": "4.17% of the Ga sites (1.6×10²¹ cm⁻³)", "note": "It takes the site Ga 4i, beside 6 O. In HSE06 other states lie between the host's edges, so the cell's own gap is narrower.", "HSE06": -0.163, "r²SCAN": -0.157, "TASK": -0.276, "LAK": -0.166}, {"member": "8.33% of the Ga sites (3.2×10²¹ cm⁻³)", "note": "It takes the site Ga 4i, beside 6 O.", "HSE06": -0.326, "r²SCAN": -0.283, "TASK": -0.494, "LAK": -0.299}], "agreement": {"margin": 0.01, "all methods": {"on_each_member's_sign": {"agree": 3, "disagree": 0}, "on_each_pair's_order": {"agree": 3, "disagree": 0}}, "TASK against r²SCAN": {"on_each_member's_sign": {"agree": 3, "disagree": 0}, "on_each_pair's_order": {"agree": 3, "disagree": 0}, "mean_difference": -0.136, "mean_absolute_difference_as_percent_of_the_mean_size": 80.8, "mean_absolute_difference_in_changes_between_members_as_percent_of_their_mean_size": 61.0}, "LAK against r²SCAN": {"on_each_member's_sign": {"agree": 3, "disagree": 0}, "on_each_pair's_order": {"agree": 3, "disagree": 0}, "mean_difference": -0.0103, "mean_absolute_difference_as_percent_of_the_mean_size": 6.1, "mean_absolute_difference_in_changes_between_members_as_percent_of_their_mean_size": 4.6}, "HSE06 against r²SCAN": {"on_each_member's_sign": {"agree": 2, "disagree": 0}, "on_each_pair's_order": {"agree": 1, "disagree": 0}, "mean_difference": -0.0245, "mean_absolute_difference_as_percent_of_the_mean_size": 11.1, "mean_absolute_difference_in_changes_between_members_as_percent_of_their_mean_size": 29.4}}}, {"quantity": "the change in the gap once the lattice is free, in eV", "methods_and_checks": ["Plane-wave PAW calculations in VASP 6.6.1 (our patched build) of ordered supercells with the undoped lattice, on r²SCAN's structures (with rVV10 in a layered host), with no spin–orbit coupling. Our own script unfolds their bands onto the host's. None of these functionals has the carriers' dynamical screening, which narrows a real doped crystal's gap, and only the hybrid has part of their exchange. The gap's narrowing by carriers missed our check: for Si in β-Ga₂O₃ and Zn in GaAs, HSE06 gave only about 12% of that inferred from measurements, and the meta-GGAs about 5%. For 11 isovalent dopants in tetrahedral hosts and In₂O₃, HSE06's change of gap, with the lattice free, always had the measured sign, and a median error of 0.02 eV, or 18% (15 to 34% in the meta-GGAs). It missed our check on the differences between one host's dopants. The array's shape matters. For 147 dopants in two shapes of cell, scaled to one concentration, r²SCAN's change of gap differed by a median of 0.012 eV (28% of it), and for one in ten by over 0.04 eV, or more than its own size. The edges are the host's own, at a point 0.70 Å⁻¹ from Γ and at Γ, and each is the mean of any states that the dopant splits, at one k-point of the cell. Its own states, a split-off one or another valley may lie further into the gap. To that is added the undoped host's change of gap, in r²SCAN, under the strain that would free the doped cell."], "members": [{"member": "1.67% of the Ga sites (6.3×10²⁰ cm⁻³)", "note": "It takes the site Ga 4i, beside 6 O. Another site or form lies close, and the other methods might prefer it.", "r²SCAN": -0.125, "TASK": -0.204, "LAK": -0.131}, {"member": "4.17% of the Ga sites (1.6×10²¹ cm⁻³)", "note": "It takes the site Ga 4i, beside 6 O. In HSE06 other states lie between the host's edges, so the cell's own gap is narrower.", "HSE06": -0.312, "r²SCAN": -0.306, "TASK": -0.425, "LAK": -0.315}, {"member": "8.33% of the Ga sites (3.2×10²¹ cm⁻³)", "note": "It takes the site Ga 4i, beside 6 O.", "HSE06": -0.617, "r²SCAN": -0.574, "TASK": -0.785, "LAK": -0.591}], "agreement": {"margin": 0.01, "all methods": {"on_each_member's_sign": {"agree": 3, "disagree": 0}, "on_each_pair's_order": {"agree": 3, "disagree": 0}}, "TASK against r²SCAN": {"on_each_member's_sign": {"agree": 3, "disagree": 0}, "on_each_pair's_order": {"agree": 3, "disagree": 0}, "mean_difference": -0.136, "mean_absolute_difference_as_percent_of_the_mean_size": 40.7, "mean_absolute_difference_in_changes_between_members_as_percent_of_their_mean_size": 29.4}, "LAK against r²SCAN": {"on_each_member's_sign": {"agree": 3, "disagree": 0}, "on_each_pair's_order": {"agree": 3, "disagree": 0}, "mean_difference": -0.0107, "mean_absolute_difference_as_percent_of_the_mean_size": 3.2, "mean_absolute_difference_in_changes_between_members_as_percent_of_their_mean_size": 2.4}, "HSE06 against r²SCAN": {"on_each_member's_sign": {"agree": 2, "disagree": 0}, "on_each_pair's_order": {"agree": 1, "disagree": 0}, "mean_difference": -0.0245, "mean_absolute_difference_as_percent_of_the_mean_size": 5.6, "mean_absolute_difference_in_changes_between_members_as_percent_of_their_mean_size": 13.8}}}, {"quantity": "the lattice's mean linear strain over the dopants' density, in Å³", "methods_and_checks": ["r²SCAN in VASP 6.6.1 (our patched build): the stress of an ordered supercell, relaxed at the undoped lattice, over the host's stiffness. Against measured lattices, for 17 dopants in Si, Ge, diamond, GaAs, GaSb and two oxides, the median error in the strain over the dopants' density was 0.25 Å³, or 9%, with every sign right, which passed our check. In those oxides, Nb's in SrTiO₃ was 1% too large, and Sn's in In₂O₃ 37% too small. It has no layered host."], "members": [{"member": "1.67% of the Ga sites (6.3×10²⁰ cm⁻³)", "note": "It takes the site Ga 4i, beside 6 O. Another site or form lies close, and the other methods might prefer it.", "r²SCAN": 4.03}, {"member": "4.17% of the Ga sites (1.6×10²¹ cm⁻³)", "note": "It takes the site Ga 4i, beside 6 O. In HSE06 other states lie between the host's edges, so the cell's own gap is narrower.", "r²SCAN": 3.99}, {"member": "8.33% of the Ga sites (3.2×10²¹ cm⁻³)", "note": "It takes the site Ga 4i, beside 6 O.", "r²SCAN": 3.87}]}]}